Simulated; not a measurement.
{"formula": "WRu7", "space_group": "P-6m2", "property": "barrier to an atom's migration", "of": {"atom": "Ru", "mechanism": "vacancy", "path": "the easiest"}, "method": {"name": "r²SCAN in a supercell, on paths from nudged elastic bands in the learned potential PET-MAD", "program": "The DFT code, with UPET 0.3.1 and ASE 3.30 for the paths"}, "notes": ["The barrier is the least energy, above the lowest form of one isolated vacancy, at which the hops that were found join into an endless path. The energy to make the vacancy, its binding to other defects, and zero-point motion are left out.", "The supercell has 48 atoms and repeats every 8.6 Å, with the crystal's lattice held. The vacancy is neutral, since the crystal is a metal.", "The potential's own values and the size corrections come from structures that the learned potential PET-MAD relaxed and DFT didn't. The potential was trained on r²SCAN.", "Only hops between Ru's own sites were tried, though in an alloy a path through another element's may be lower.", "Each energy has its own size correction, for the strain between the defect and its periodic copies, which the potential finds in a cell of 288 atoms.", "The limiting hop is that of DFT's path, and needn't be the one that sets the potential's own barrier.", "An element's sites are numbered in the order in which the structure lists them.", "Fixed settings of the search for hops, unless a run says otherwise: BFGS relaxes the defect's forms to 0.015 eV/Å or for 150 steps, whichever comes first. A band starts with 5 to 9 images between its ends, and has springs of 1 eV/Å² and the improved tangent. FIRE moves it to 0.3 eV/Å or for 25 steps, and then, with its top image climbing and looser limits for the others, to 0.04 eV/Å or for 80 steps. A band that passes a resting place is split there. A top image that hasn't settled is then moved on its own, by BFGS. A hop is given up if its ends relax to other places, if over 0.12 eV/Å is left on its top image, or if an atom jumps over 2.2 Å between images. In a larger cell BFGS relaxes each form and saddle to 0.01 eV/Å or for 110 steps, with a saddle kept from moving along its band. Any band still running 120 minutes into the search is stopped, and so is any relaxation at 180 minutes.", "Fixed settings of DFT's correction of a hop: it takes up to 10 quasi-Newton steps, which start from the potential's force constants and move no atom over 0.2 Å. They end once the next is predicted to change the energy by under 0.02 eV, or 0.06 after the last that is allowed, and that change is added. A saddle whose first forces reach 0.15 eV/Å (rms) is also tested by a step off it, if any step is left.", "The values leave out spin–orbit coupling."], "caution": "Some of these results are doubtful; see the notes after them.", "structure": {"cell": {"a": 5.44, "c": 4.299}, "sites": [["W", "1a", 0, 0, 0], ["Ru", "1d", "1/3", "2/3", 0.5], ["Ru", "3j", 0.4966, 0.5034, 0], ["Ru", "3k", 0.8309, 0.1691, 0.5]], "relaxed_in": "r²SCAN", "starting_structure": "an ordered model of a disordered alloy, made by putting other elements into a structure from the Materials Project or the Crystallography Open Database and relaxing it with the learned potential PET-OMat"}, "values": {"barrier_eV": 2.17, "path_crosses_the_crystal": "in the ab plane", "hops_calculated_in_DFT": [{"between": "Ru2 and Ru2", "length_Å": 2.66, "direction": "along a", "saddle_above_the_lowest_form_eV": 1.86}, {"between": "Ru3 and Ru3", "length_Å": 2.68, "direction": "along a", "saddle_above_the_lowest_form_eV": 2.14}, {"between": "Ru2 and Ru2", "length_Å": 2.78, "direction": "along a", "saddle_above_the_lowest_form_eV": 2.17}, {"between": "Ru2 and Ru3", "length_Å": 2.67, "saddle_above_the_lowest_form_eV": 2.19}, {"between": "Ru3 and Ru3", "length_Å": 2.76, "direction": "along a", "saddle_above_the_lowest_form_eV": 2.52}], "energy_above_the_lowest_form_eV": {"Ru2": 0.0, "Ru3": 0.17}, "neighbours_of_the_moving_atom": {"at_the_limiting_saddle": "7 Ru at 2.43 to 2.83 Å and 1 W at 2.53 Å", "nearest_other_atom_there": "W at 3.49 Å", "nearest_Ru_there_had_they_not_moved": "2.25 to 2.90 Å", "nearest_Ru_when_it_is_on_its_lattice_site": "10 at 2.64 to 2.78 Å"}, "size_correction_in_the_barrier_eV": -0.01, "by_the_learned_potential_alone": {"barrier_eV": 1.94, "energies_along_the_limiting_hop_without_size_correction_eV": [0.02, 0.69, 1.67, 2.06, 1.7, 0.72, 0.03], "limiting_hop_bows_by_Å": 0.2}}, "ground_state": {"method": "r²SCAN", "program": "dft", "energy_above_hull_meV_per_atom": 0, "magnetic_order": "none"}, "notes_on_the_results": {"notes": ["As the potential relaxes it, without DFT, the vacancy is lowest at Ru3. It is 0.02 eV higher at Ru2 and 0.52 eV higher at Ru1.", "On the potential's vacancy and saddle, r²SCAN found forces of 0.19 eV/Å (rms). Relaxing them in r²SCAN moved atoms by up to 0.05 Å. That took 1 step for the vacancy and 1 step for the saddle.", "Joining hops into one network in all three directions takes 2.19 eV, by a calculation that rests partly on structures which only the potential relaxed.", "In the supercell the potential has 1.92 eV for the saddle that limits its own easiest path, and on the same structures, with no atom moved, a second potential, PET-OMat, has 2.13 eV.", "The search follows a limited number of forms and hops, and can miss a lower path. Of 9 candidate hops, 7 were followed to a saddle."]}, "run_times": {"this_property": ["The learned potential PET-MAD, relaxations and nudged elastic bands for a vacancy's hops (47 atoms, at least 7 paths, minima and saddles relaxed again with 287 atoms): 3.1 min on 16 vCPUs (AMD EPYC).", "The learned potential PET-MAD, finite-difference Hessian to precondition DFT's steps, 7 runs (47 atoms): 31 to 44 s each on 4 vCPUs (AMD EPYC), summing to 4.7 min.", "r²SCAN single point, 19 runs (47 atoms, 5×5×5 k-mesh): 50 s to 3.3 min each on 16 vCPUs, summing to 33 min.", "Together these used 10 vCPU-hours."]}}